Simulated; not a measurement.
{"formula": "Bi3InSe6", "space_group": "R3m", "property": "band gap under pressure", "method": {"name": "r²SCAN+rVV10, from cells of slightly less and more volume with the shape and atoms relaxed, at 0 K", "program": "dft", "known_error": "In our tests of r²SCAN on nine mostly stiff crystals without moments, the gap's dE/d ln V was on average 1.0 eV from the measured one and its dE/dP 7 meV per GPa, though a soft crystal's error per GPa can be many times that."}, "notes": ["Its molecules, chains or layers are only weakly bound to one another, so the modulus, and any slope per GPa, is rough.", "The remaining notes are on the crystal's structure and ground state.", "The ground state's two gaps alone don't show whether spin–orbit coupling has inverted the bands.", "Without spin–orbit coupling, the gap in r²SCAN+rVV10 of a compound of Pb, Bi or Po can be far wider than the real one, as it is in PbTe and Bi₂Te₃.", "With spin–orbit coupling a gap in r²SCAN+rVV10 is usually too narrow, unless the bands are inverted, so it needn't be nearer the real one than the gap without."], "caution": "Some of these results are doubtful; see the notes after them.", "structure": {"cell": {"a": 4.095, "c": 58.088}, "sites": [["Bi", "3a", 0, 0, 0], ["Bi", "3a", 0, 0, 0.1029], ["Bi", "3a", 0, 0, 0.5035], ["In", "3a", 0, 0, 0.6023], ["Se", "3a", 0, 0, 0.1973], ["Se", "3a", 0, 0, 0.2994], ["Se", "3a", 0, 0, 0.409], ["Se", "3a", 0, 0, 0.6937], ["Se", "3a", 0, 0, 0.803], ["Se", "3a", 0, 0, 0.9137]], "relaxed_in": "r²SCAN+rVV10", "starting_structure": "a calculated one from the Materials Project"}, "values": {"gap_slope_with_pressure_meV_per_GPa": -126, "gap_slope_with_log_volume_eV": 3.86, "least_direct_gap_slope_with_log_volume_eV": 3.86, "hydrostatic_bulk_modulus_GPa": 30.6}, "ground_state": {"method": "r²SCAN+rVV10", "program": "dft", "energy_above_hull_meV_per_atom": 4, "band_gap_eV": 0.78, "band_gap_with_spin_orbit_eV": 0.19, "magnetic_order": "none"}, "notes_on_the_results": {"notes": ["With 2% less and more volume (steps of 0.02 in ln V), and the shape and atoms relaxed, the pressure changes by +0.69 and −0.54 GPa, which is a bulk modulus of 30.6 GPa. Each 1% of volume changes a by 0.14% and c by 0.71%.", "The r²SCAN+rVV10 gap changes by −77 meV when squeezed and by +78 meV when stretched, so dE/d ln V is 3.86 eV and dE/dP is −126.4 meV per GPa.", "The gap stays direct, so the least direct gap has nearly the same slope.", "Spin–orbit coupling more than halves the gap in r²SCAN+rVV10, so these values, which leave it out, may be far off."]}, "run_times": {"this_property": ["r²SCAN+rVV10 relaxation in a fixed cell, 5 runs (10 atoms, 169 k-points): from 34 s (3 steps) to 2.0 min (6 steps) on 16 vCPUs, summing to 6.3 min.", "r²SCAN+rVV10 single point with band energies, 3 runs (10 atoms, 49 k-points): from 24 s (bands at 19 k-points) to 41 s (bands at 20 k-points) on 4 vCPUs, summing to 90 s.", "Together these used 1.8 vCPU-hours."]}}